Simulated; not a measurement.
{"material": "amorphous SiO₂/largely crystalline HfO₂ with an oxide layer of 75% Ti and 25% Li", "family": "dipole layers between amorphous silica and largely crystalline hafnia", "design": {"dopant": "Li", "codopant": "Ti", "share": 75}, "added_cations_1e14_per_cm2": {"Li": 1.81, "Ti": 5.44}, "method": "Learned potentials made this structure. NEP89 quenched the two films, and PET-MAD relaxed them, and then, with every mass set to 25 u, melted the middle of the stack at 5000 K, held it at 3200 K for 4.5 ps, cooled it to 1400 K in 9 ps and then to 100 K, and relaxed it. r²SCAN at 500 eV (PAW, Γ point, dipole correction) then relaxed it for up to 12 steps, towards 0.12 eV/Å. Atoms tagged 0 stayed where the potentials put them, and those tagged 2 moved as one body. The undoped stacks' and crystalline oxides' values were calculated beforehand in the DFT code, with the same PAW files. A threshold shift is the vacuum step of a blank, which is the same stack with a layer of HfO₂, less this stack's.", "check_against_measurements": "This method missed its check: for six elements, differences between mean shifts were 0.32 V off, where 0.25 was allowed and predicting no change gives 0.44. That supports a large change's direction, and not its size. The other quantities are unchecked. No measured shift was compared for Li. Measured with Ti alone, in other stacks: about +0.25 V for 1 nm of its oxide (Maeng et al., Applied Physics Letters 96, 082905, 2010).", "limits": "There is no silicon channel, gate metal or fixed charge, and the layer was put at the interface by hand. The potentials have no explicit long-range electrostatics. PET-MAD's energies favour large dipoles more than r²SCAN's do, so it probably exaggerates differences between layers. The slab's free faces can set its gap. The melt's height is fixed by an assumed volume for each oxide, which the added thickness mostly repeats.", "note": "This is one small glass. Its step scatters from glass to glass by 0.6 to 1.2 V, depending on the layer, so only the mean of many is a prediction. A state's shares are as the DFT code divides it among the atoms, and another division would give other shares.", "zero_of_the_shifts": "The blank only adds HfO₂ to HfO₂, which should shift nothing, yet its vacuum step lies 0.26 ± 0.05 V from that of the stack with no layer, for an unknown cause. So the zero of these shifts is unsure by about that much, and those from the blank were mostly more negative than the measured ones.", "threshold_shift_of_all_cells_V": {"mean": -0.454, "standard_error": 0.077, "cells": 128, "mean_from_the_stack_with_no_layer": -0.189}, "r2SCAN": {"vacuum_step_hafnia_less_silica_eV": 0.852, "slab_gap_eV": 2.745, "highest_filled_state_shares": {"Si": 0.0, "O": 0.95, "Hf": 0.05, "Li": 0.0, "Ti": 0.0}, "lowest_empty_state_shares": {"Si": 0.02, "O": 0.19, "Hf": 0.0, "Li": 0.0, "Ti": 0.78}, "threshold_shift_V": -2.257, "largest_force_left_eV_per_angstrom": 0.08, "dopants": {"Li": {"effective_coordination_number": 2.79, "oxygen_bond_angstrom": 1.935, "share_of_its_oxygens_on_Si": 0.5, "share_of_its_oxygens_on_Hf": 0.33}, "Ti": {"effective_coordination_number": 3.95, "oxygen_bond_angstrom": 1.837, "share_of_its_oxygens_on_Si": 0.32, "share_of_its_oxygens_on_Hf": 0.68}}, "Si_O_Si_bridges": 44, "oxygens_on_one_Si": 8, "O_O_bonds": 0}, "structure_from_the_learned_potentials": {"cell_angstrom": [10.5, 10.5, 28.0], "elements": "Si O Si O O Si Si O Si O O O O Si O Si O O O O Si O Si O O Si Si Si O O O O Si O O Si O O O Si O O O Si O Si O O O O O O O Si Si O O O O O O O Si Si Si O Si O O Si O O O Hf O O O Hf Hf O Hf O O O O O O O O O O Hf O O O Hf O O O Hf O O O O O Hf O O O Hf O Hf O Hf Hf O Hf O O O O O Hf Hf O Hf Hf O O O Hf O Hf Hf O O Hf O O O Hf O Hf Hf O O O O Li O O O O O O O Ti O Ti Ti O Ti Ti Li Ti", "tags": "000011000110111111111010000111101010110101001101010011001110000000001100122111212212122122211111112122112221221221221211122211112212211221222111111111111111111111111", "positions_angstrom": [[4.75, 7.036, 8.392], [2.42, 5.132, 5.646], [0.911, 1.338, 5.911], [9.968, 1.146, 5.142], [8.401, 0.594, 11.722], [7.4, 5.713, 9.124], [4.015, 5.354, 6.024], [6.361, 6.863, 8.602], [9.177, 10.267, 5.575], [10.181, 8.218, 9.472], [5.63, 0.659, 11.53], [8.077, 5.046, 7.745], [1.944, 3.911, 12.186], [4.23, 0.729, 10.731], [6.553, 4.947, 10.305], [9.328, 7.516, 10.688], [3.064, 4.46, 9.926], [10.332, 7.099, 11.865], [4.487, 0.688, 9.079], [2.183, 8.796, 9.116], [1.663, 4.694, 9.158], [4.184, 5.686, 7.633], [3.037, 8.405, 10.503], [8.884, 2.545, 7.857], [4.571, 6.675, 5.236], [6.017, 2.934, 5.999], [1.333, 4.062, 6.24], [7.084, 1.229, 11.076], [2.233, 7.748, 11.67], [7.257, 5.093, 15.964], [3.523, 9.842, 11.101], [9.097, 10.41, 7.215], [0.387, 3.702, 11.684], [2.568, 8.235, 5.255], [3.309, 2.007, 10.941], [8.727, 3.839, 6.884], [0.356, 10.004, 11.766], [7.059, 1.069, 9.445], [7.56, 3.459, 5.794], [8.097, 8.247, 13.101], [10.188, 4.301, 6.246], [7.092, 2.778, 11.369], [1.618, 2.688, 5.405], [0.97, 7.788, 8.608], [0.451, 4.148, 10.083], [9.956, 0.736, 11.237], [4.386, 8.223, 7.332], [0.081, 2.117, 11.73], [6.209, 0.022, 7.251], [9.888, 0.734, 9.616], [0.701, 8.116, 7.073], [10.209, 9.089, 5.055], [1.43, 6.265, 8.8], [3.252, 3.603, 11.293], [6.171, 10.5, 5.621], [0.667, 1.459, 7.511], [8.654, 6.287, 9.917], [4.678, 3.994, 11.908], [4.2, 7.478, 9.843], [5.818, 1.536, 5.16], [7.659, 10.104, 5.045], [1.819, 3.884, 7.761], [4.148, 8.184, 5.709], [5.887, 1.155, 8.361], [1.2, 8.951, 5.769], [4.926, 4.071, 5.606], [9.696, 1.158, 8.101], [5.078, 9.391, 5.12], [9.714, 4.486, 12.44], [6.283, 4.121, 11.699], [1.77, 10.483, 5.781], [5.759, 2.565, 7.57], [1.38, 7.719, 19.32], [4.397, 2.499, 22.531], [0.397, 9.503, 20.942], [6.979, 4.316, 19.215], [4.349, 1.159, 19.014], [7.532, 9.392, 18.343], [7.063, 7.749, 21.428], [1.698, 4.03, 19.346], [4.399, 5.998, 22.53], [3.254, 0.75, 22.952], [9.538, 8.598, 13.868], [5.696, 7.748, 22.9], [6.762, 4.398, 13.234], [0.399, 6.001, 20.942], [5.647, 9.502, 20.944], [9.817, 5.783, 14.95], [0.444, 4.249, 22.897], [8.173, 2.499, 21.139], [8.175, 6.0, 21.137], [3.815, 5.286, 16.746], [7.05, 7.59, 19.252], [9.939, 2.722, 17.198], [2.901, 9.579, 17.718], [7.685, 5.996, 17.694], [9.527, 9.782, 18.126], [1.652, 0.764, 19.313], [8.503, 4.25, 22.95], [1.066, 5.806, 18.715], [5.644, 2.501, 20.944], [3.255, 7.75, 22.952], [9.736, 5.557, 17.876], [4.405, 9.74, 15.036], [0.394, 2.498, 20.939], [9.648, 2.498, 22.527], [3.252, 4.25, 22.955], [2.484, 1.968, 16.713], [5.694, 4.248, 22.9], [9.651, 9.498, 22.53], [7.063, 0.72, 19.245], [9.648, 5.998, 22.527], [0.447, 0.75, 22.899], [0.022, 4.271, 16.076], [1.812, 4.25, 21.426], [2.925, 9.5, 21.14], [8.75, 1.691, 16.108], [5.647, 5.999, 20.943], [6.875, 2.491, 16.915], [10.047, 0.385, 15.434], [5.54, 6.155, 17.565], [8.505, 0.751, 22.955], [4.399, 9.5, 22.529], [7.062, 0.75, 21.429], [4.366, 3.569, 18.137], [0.927, 9.52, 18.631], [9.567, 9.062, 15.912], [4.263, 8.091, 19.501], [2.922, 2.5, 21.142], [2.926, 5.998, 21.14], [6.05, 2.563, 18.75], [5.695, 0.751, 22.901], [1.811, 0.749, 21.425], [2.828, 8.715, 15.818], [8.173, 7.806, 16.909], [8.174, 9.5, 21.146], [1.814, 7.75, 21.426], [5.621, 9.544, 17.531], [8.505, 7.747, 22.954], [0.446, 7.751, 22.898], [7.061, 4.25, 21.426], [1.712, 5.058, 16.868], [6.403, 3.469, 15.124], [2.716, 2.376, 18.584], [0.854, 8.571, 16.677], [4.378, 3.834, 15.322], [1.17, 3.444, 14.732], [6.392, 1.42, 14.604], [3.316, 10.251, 13.467], [3.106, 1.499, 13.808], [1.854, 8.951, 14.078], [8.648, 3.262, 14.834], [3.499, 6.932, 15.73], [3.236, 5.974, 18.564], [7.71, 10.275, 16.345], [6.989, 9.193, 13.818], [8.653, 5.117, 13.805], [7.816, 6.684, 13.308], [6.178, 10.222, 15.118], [4.395, 9.807, 18.774], [8.216, 8.451, 11.454], [0.774, 8.496, 12.683], [2.759, 2.626, 15.007], [3.356, 9.935, 8.092], [4.849, 6.504, 19.237]]}, "structure_after_r2SCAN": {"cell_angstrom": [10.5, 10.5, 28.0], "elements": "Si O Si O O Si Si O Si O O O O Si O Si O O O O Si O Si O O Si Si Si O O O O Si O O Si O O O Si O O O Si O Si O O O O O O O Si Si O O O O O O O Si Si Si O Si O O Si O O O Hf O O O Hf Hf O Hf O O O O O O O O O O Hf O O O Hf O O O Hf O O O O O Hf O O O Hf O Hf O Hf Hf O Hf O O O O O Hf Hf O Hf Hf O O O Hf O Hf Hf O O Hf O O O Hf O Hf Hf O O O O Li O O O O O O O Ti O Ti Ti O Ti Ti Li Ti", "tags": "000011000110111111111010000111101010110101001101010011001110000000001100122111212212122122211111112122112221221221221211122211112212211221222111111111111111111111111", "positions_angstrom": [[4.75, 7.036, 8.392], [2.42, 5.132, 5.646], [0.911, 1.338, 5.911], [9.968, 1.146, 5.142], [8.418, 0.605, 11.718], [7.402, 5.715, 9.121], [4.015, 5.354, 6.024], [6.361, 6.863, 8.602], [9.177, 10.267, 5.575], [10.16, 8.208, 9.429], [5.634, 0.684, 11.512], [8.077, 5.046, 7.745], [1.964, 3.925, 12.148], [4.231, 0.743, 10.722], [6.53, 4.945, 10.266], [9.348, 7.507, 10.672], [3.084, 4.49, 9.909], [10.377, 7.09, 11.816], [4.496, 0.672, 9.066], [2.179, 8.794, 9.119], [1.676, 4.699, 9.155], [4.184, 5.686, 7.633], [3.041, 8.406, 10.506], [8.884, 2.545, 7.857], [4.571, 6.675, 5.236], [6.017, 2.934, 5.999], [1.333, 4.062, 6.24], [7.1, 1.231, 11.064], [2.259, 7.717, 11.658], [7.337, 5.134, 15.872], [3.52, 9.854, 11.08], [9.097, 10.41, 7.215], [0.41, 3.69, 11.66], [2.568, 8.235, 5.255], [3.307, 2.027, 10.851], [8.727, 3.839, 6.884], [0.382, 9.989, 11.719], [7.069, 1.052, 9.43], [7.56, 3.459, 5.794], [8.138, 8.252, 13.062], [10.188, 4.301, 6.246], [7.118, 2.789, 11.299], [1.618, 2.688, 5.405], [0.97, 7.788, 8.608], [0.47, 4.119, 10.053], [9.976, 0.731, 11.234], [4.386, 8.223, 7.332], [0.122, 2.102, 11.725], [6.209, 0.022, 7.251], [9.89, 0.739, 9.612], [0.701, 8.116, 7.073], [10.209, 9.089, 5.055], [1.431, 6.263, 8.776], [3.271, 3.606, 11.264], [6.171, 10.5, 5.621], [0.667, 1.459, 7.511], [8.653, 6.273, 9.923], [4.701, 3.973, 11.87], [4.206, 7.488, 9.834], [5.818, 1.536, 5.16], [7.659, 10.104, 5.045], [1.819, 3.884, 7.761], [4.148, 8.184, 5.709], [5.887, 1.155, 8.361], [1.2, 8.951, 5.769], [4.926, 4.071, 5.606], [9.696, 1.158, 8.101], [5.078, 9.391, 5.12], [9.731, 4.486, 12.369], [6.303, 4.119, 11.667], [1.77, 10.483, 5.781], [5.759, 2.565, 7.57], [1.551, 7.754, 19.205], [4.686, 2.544, 22.394], [0.685, 9.547, 20.805], [7.227, 4.36, 19.066], [4.586, 1.194, 18.863], [7.756, 9.457, 18.241], [7.352, 7.793, 21.291], [1.932, 4.088, 19.213], [4.688, 6.042, 22.392], [3.542, 0.794, 22.815], [9.594, 8.601, 13.798], [5.984, 7.792, 22.763], [6.801, 4.412, 13.173], [0.688, 6.046, 20.805], [5.936, 9.546, 20.807], [9.953, 5.807, 14.835], [0.733, 4.293, 22.76], [8.462, 2.543, 21.002], [8.464, 6.044, 21.0], [3.96, 5.352, 16.625], [7.438, 7.654, 19.136], [10.063, 2.728, 17.06], [3.124, 9.54, 17.643], [7.833, 6.074, 17.619], [9.748, 9.845, 17.973], [1.919, 0.793, 19.18], [8.792, 4.294, 22.813], [1.197, 5.843, 18.608], [5.933, 2.545, 20.806], [3.544, 7.794, 22.814], [9.88, 5.566, 17.74], [4.506, 9.824, 14.985], [0.682, 2.542, 20.802], [9.937, 2.542, 22.39], [3.541, 4.294, 22.818], [2.717, 1.985, 16.597], [5.983, 4.293, 22.762], [9.94, 9.543, 22.393], [7.31, 0.785, 19.113], [9.937, 6.042, 22.39], [0.736, 0.795, 22.762], [0.148, 4.301, 15.99], [2.1, 4.294, 21.289], [3.214, 9.545, 21.003], [8.886, 1.712, 15.949], [5.936, 6.043, 20.806], [7.003, 2.494, 16.785], [10.184, 0.416, 15.261], [5.665, 6.201, 17.559], [8.794, 0.796, 22.817], [4.688, 9.544, 22.392], [7.35, 0.794, 21.292], [4.567, 3.67, 18.083], [1.14, 9.559, 18.54], [9.754, 9.101, 15.836], [4.527, 8.079, 19.455], [3.211, 2.545, 21.004], [3.215, 6.043, 21.003], [6.262, 2.611, 18.645], [5.984, 0.795, 22.764], [2.1, 0.793, 21.288], [2.989, 8.723, 15.741], [8.354, 7.847, 16.758], [8.462, 9.544, 21.009], [2.102, 7.794, 21.289], [5.819, 9.54, 17.47], [8.793, 7.791, 22.817], [0.735, 7.795, 22.761], [7.35, 4.294, 21.289], [1.867, 5.06, 16.725], [6.492, 3.499, 15.062], [2.944, 2.424, 18.468], [1.044, 8.586, 16.586], [4.476, 3.882, 15.23], [1.236, 3.382, 14.645], [6.53, 1.439, 14.487], [3.366, 10.316, 13.451], [3.28, 1.596, 13.643], [1.932, 8.987, 14.02], [8.737, 3.313, 14.726], [3.702, 6.966, 15.559], [3.292, 6.094, 18.378], [7.868, 10.315, 16.234], [7.032, 9.212, 13.741], [8.724, 5.147, 13.772], [7.846, 6.697, 13.267], [6.296, 10.269, 15.058], [4.605, 9.82, 18.717], [8.25, 8.462, 11.416], [0.806, 8.5, 12.679], [2.879, 2.674, 14.894], [3.365, 9.924, 8.12], [4.884, 6.427, 19.194]]}, "run_times": ["melt and quench of 2 cells with the learned potential PET-MAD, 64 runs (165 atoms): 2,270 to 5,485 s each on 4 vCPUs (AMD EPYC, Intel Xeon).", "r²SCAN relaxation, 128 runs (165 atoms): 124 to 843 s each on 16 vCPUs (AMD EPYC, Intel Xeon).", "HSE06 single point, 4 runs (165 atoms): 485 to 1,230 s each on 16 vCPUs (AMD EPYC, Intel Xeon)."]}